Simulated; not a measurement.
{"formula": "FeCo4", "space_group": "I4/m", "property": "electric field gradients and quadrupole couplings", "method": {"name": "r²SCAN", "program": "dft", "known_error": "In our tests on 74 crystals, none a known magnet or with a U, 83 quadrupole couplings lay typically 10% from the measured ones, but small ones can be far off, and in four salts with nearly degenerate d orbitals Fe's Mössbauer splittings were mostly 1.6 to 3 times too large."}, "notes": ["The gradients are for atoms at rest. Vzz is the tensor's principal value of largest size. A coupling is the size of eQVzz/h, for the isotope's tabulated quadrupole moment Q (Stone, IAEA, INDC(NDS)-0833, 2021).", "The gradients are those of the magnetic state, whose order, uneven filling of the orbitals or slight distortion can give a site a gradient or an asymmetry that the structure's symmetry forbids. Where it makes a site's atoms differ, the largest is given. An NQR line leaves out the hyperfine field of that order, which would split it.", "The remaining notes are on the crystal's structure and ground state.", "r²SCAN puts the magnetic metals Cr, Fe and Co too low in energy beside many of their compounds, so one that has been made can seem unstable, most of all where that element is among its competing phases.", "r²SCAN can give a metal moments that are too large, or that the real one lacks, and can choose the wrong order."], "caution": "Some of these results are doubtful; see the notes after them.", "values": {"sites": {"Fe": {"Vzz_1e21_V_per_m2": -0.75, "asymmetry": 0.0}, "Co": {"Vzz_1e21_V_per_m2": -1.2, "asymmetry": 0.86, "Vzz_axis": "at right angles to c", "isotope": "59Co", "quadrupole_coupling_size_MHz": 12.2, "highest_NQR_line_MHz": 2.4}}}, "structure": {"cell": {"a": 6.297, "c": 2.809}, "sites": [["Fe", "2a", 0, 0, 0], ["Co", "8h", 0.2009, 0.3992, 0]], "relaxed_in": "r²SCAN", "starting_structure": "a calculated one from the Alexandria database"}, "ground_state": {"method": "r²SCAN", "program": "dft", "energy_above_hull_meV_per_atom": 7, "magnetic_order": "ferromagnetic"}, "notes_on_the_results": {"notes": ["By Löwdin's projections, Co's d orbitals hold 7.73 electrons, and dxy + dx²−y² − (dxz + dyz)/2 − dz² is −0.04, with z along the axis of Vzz. These counts move charge from anions to cations, so they compare only between sites with like neighbours, and to about 0.03 electron. A positive imbalance makes Vzz more positive, but uneven p orbitals, which aren't counted, often outweigh it.", "At Fe, a coarser mesh of k-points may change the gradient by up to a quarter, or by 0.04 × 10²¹ V/m² where it is small.", "Where the asymmetry is near 1, Vzz's sign and axis say little."]}, "run_times": {"this_property": ["r²SCAN single point with electric field gradients, 2 runs (5 atoms, spin-polarised): 39 s (3,993 k-points) and 83 s (8,232 k-points) on 16 vCPUs (AMD EPYC).", "r²SCAN single point (5 atoms, 1,536 k-points, spin-polarised): 71 s on 4 vCPUs (AMD EPYC).", "Together these used 37 vCPU-minutes."]}}